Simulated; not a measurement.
{"formula": "Na2SiH6", "space_group": "Fm-3m", "property": "relaxed structure and formation energy", "method": {"name": "r²SCAN", "program": "dft", "known_error": "On compounds other than oxides and halides in our tests, it missed measured formation enthalpies by 0.06 eV per atom and volumes by 1.6% on average. Its competing phases and elements may have used any of our builds. Put on one zero, their energies agreed within 0.13 meV per atom in nine of ten, but about one magnetic run in fifty ended in another state."}, "notes": ["A learned potential took the relaxation's first steps, and DFT finished it. No distortion of lower symmetry was looked for, except any that an order of spins or orbitals brings, so the crystal may be unstable against one.", "The hull is built from a list of measured and predicted phases of these elements, in the same method. Most of those were relaxed by a learned potential and then loosely by DFT, which in a few left the potential's cell as it was.", "The formation energy leaves out zero-point energy, which matters with so much hydrogen.", "The formation energy is relative to bcc Na, diamond Si and H₂ molecules.", "Our list of phases has no other structure of this formula, so none was compared.", "The gap in r²SCAN is typically 20 to 30% too narrow, by our tests."], "structure": {"cell": {"a": 7.059}, "sites": [["Na", "8c", 0.25, 0.25, 0.25], ["Si", "4a", 0, 0, 0], ["H", "24e", 0.2266, 0, 0]], "relaxed_in": "r²SCAN", "before_relaxation": {"source": "a calculated one, made by putting other elements into a structure from the Materials Project or the Crystallography Open Database and relaxing it with the learned potential PET-OMat", "space_group": "Fm-3m", "cell": {"a": 7.119}, "sites": [["Na", "8c", 0.25, 0.25, 0.25], ["Si", "4a", 0, 0, 0], ["H", "24e", 0.226, 0, 0]]}}, "values": {"formation_energy_eV_per_atom": -0.137, "energy_above_hull_meV_per_atom": 0, "cohesive_energy_eV_per_atom": 2.45, "band_gap_eV": 2.0, "gap_is_direct": false, "least_direct_gap_eV": 2.45, "density_g_per_cm3": 1.51, "volume_Å3_per_atom": 9.77, "magnetic_order": "none", "dimensions_of_bonding": 3, "is_polar": false, "nearest_neighbours_Å": {"Si–H": 1.6, "Na–H": 2.5}, "neighbours": {"Na": "12 H at 2.50 Å [NaH₁₂ cuboctahedron]", "Si": "6 H at 1.60 Å [SiH₆ octahedron]", "H": "1 Si at 1.60 Å and 4 Na at 2.50 Å"}, "shortest_distances_of_other_pairs_Å": {"Na–Si": 3.06, "Na–Na": 3.53}, "lowest_mixture_of_other_formulas": [{"formula": "SiH4", "space_group": "P2_1/c", "share_of_atoms": 0.556, "formation_energy_eV_per_atom": -0.004, "structure_is_from": "the Materials Project"}, {"formula": "NaH", "space_group": "Fm-3m", "share_of_atoms": 0.444, "formation_energy_eV_per_atom": -0.288, "structure_is_from": "the Materials Project"}], "energy_above_that_mixture_meV_per_atom": -7}, "notes_on_the_results": {"notes": ["Through its 12 H, Na shares faces with 6 Na and 4 Si, and corners with 12 Na. Through its 6 H, Si shares faces with 8 Na.", "The relaxed crystal is itself among the listed phases, one from Alexandria.", "No moments survive from a start with parallel spins.", "The band gap is indirect, from X to Γ. The least direct gap lies at Γ."]}, "run_times": {"relaxation_and_ground_state": ["The learned potential PET-MAD, first guess at the structure, which DFT may not use (9 atoms): 11 s on 4 vCPUs (AMD EPYC).", "r²SCAN single point, 2 runs (9 atoms): 5 s (432 k-points) and 6 s (5×5×5 k-mesh, spin-polarised) on 4 vCPUs (Intel Xeon).", "r²SCAN relaxation (9 atoms, 5×5×5 k-mesh, 6 steps): 7 s on 4 vCPUs (Intel Xeon).", "r²SCAN single point with band energies, 3 runs (9 atoms, 5×5×5 k-mesh): from 4 s (bands at 47 k-points) to 4 s (bands at 6 k-points) on 4 vCPUs, summing to 12 s.", "Together these used 2.7 vCPU-minutes."]}}